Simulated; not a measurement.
{"formula": "TiCoSi", "space_group": "P2_1/m", "property": "magnetic ground state among collinear orders", "method": {"name": "r²SCAN", "program": "dft", "known_error": "On metals of V to Ni other than oxides and halides in our tests, it told rightly whether a magnet has a net moment or is an antiferromagnet in 82 of 96, made strong magnets' net moments 14% too large on average, and gave moments to 13 of 22 that have no magnetic order. Its competing phases and elements may have used any of our builds. Put on one zero, their energies agreed within 0.13 meV per atom in nine of ten, but about one magnetic run in fifty ended in another state."}, "notes": ["The moments are spins alone, and a site's is that within a sphere whose radius is about 0.4 of its atom's shortest bond.", "A label such as Ti1 counts that element's sites, in the structure's order.", "Moments that are too large can reverse the polarisation's sign, as they do in iron.", "r²SCAN puts the magnetic metals Cr, Fe and Co too low in energy beside many of their compounds, so one that has been made can seem unstable, most of all where that element is among its competing phases.", "In our tests r²SCAN made most magnetic metals' net moments too large, a few by over half. A weak moment can be several times too large, and even a large one may not be real."], "caution": "Some of these results are doubtful; see the notes after them.", "structure": {"cell": {"a": 6.031, "b": 3.723, "c": 10.317, "beta": 90.84}, "sites": [["Ti", "2e", -0.0028, 0.25, 0.3034], ["Ti", "2e", 0.5035, 0.25, 0.3627], ["Ti", "2e", 0.6732, 0.25, 0.0718], ["Co", "2e", 0.019, 0.25, 0.9107], ["Co", "2e", 0.1518, 0.25, 0.5408], ["Co", "2e", 0.6521, 0.25, 0.7898], ["Si", "2e", 0.228, 0.25, 0.0977], ["Si", "2e", 0.2797, 0.25, 0.7533], ["Si", "2e", 0.7748, 0.25, 0.5734]], "relaxed_in": "r²SCAN", "starting_structure": "a calculated one from the Alexandria database"}, "values": {"magnetic_order": "ferrimagnetic", "kind_of_order_is_decided_in_this_method": false, "net_moment_μB_per_formula_unit": 0.01, "magnetisation_T": 0.003, "site_moments_μB": {"Ti1": -0.09, "Ti2": -0.1, "Ti3": 0.06, "Co1": 0.63, "Co2": -0.73, "Co3": 0.33}, "spin_polarisation_at_fermi_level_percent": -6, "list_of_orders": [{"order": "parallel spins", "energy_meV_per_magnetic_atom": 0}, {"order": "the ground state's order (spins opposed in none of the Co1–Co1 pairs at 2.62 Å, all of the Co1–Co2 pairs at 3.92 Å, none of the Co2–Co2 pairs at 4.72 Å, none of the Co3–Co3 pairs at 6.53 Å and all of the Co1–Co2 pairs at 6.55 Å)", "energy_meV_per_magnetic_atom": 0.7}, {"order": "spins opposed in half of the Co1–Co1 pairs at 2.62 Å, none of the Co1–Co2 pairs at 3.92 Å, half of the Co2–Co2 pairs at 4.72 Å, half of the Co3–Co3 pairs at 6.53 Å and none of the Co1–Co2 pairs at 6.55 Å", "energy_meV_per_magnetic_atom": 11.8}]}, "ground_state": {"method": "r²SCAN", "program": "dft", "energy_above_hull_meV_per_atom": 18}, "notes_on_the_results": {"notes": ["By their coarse meshes of k-points, the list's energies can be several meV off.", "The polarisation is averaged over about 0.1 eV, and is negative since it favours the minority spin.", "The crystal lies 18 meV per atom above another structure of this formula, one from the Materials Project in space group Pnma.", "The magnetic order is undecided, since the lowest states are too close to rank with confidence. One of them has a net moment of 0.6 μB per formula unit, and the values are for another. Spins are parallel out to 3.72 Å, and opposed in all of the Co1–Co2 pairs at 3.91 Å and in none of the Co2–Co2 pairs at 4.68 Å. That leaves out the Co atoms with smaller moments.", "This is the lowest state found from 42 collinear starts. The list's distances and energies, per magnetic atom, are from rougher runs with fewer k-points, on the structure relaxed from parallel spins. With the two compared states relaxed and with the full k-points, this state lies 3.8 meV per magnetic atom below parallel spins. The list leaves out further states, from +14.1 up. The atoms that count as magnetic here are 2/3 of the Co."]}}